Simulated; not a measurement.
{"formula": "LuPtBi", "space_group": "F-43m", "property": "relaxed structure and ground state", "method": {"name": "AM05", "program": "VASP 6.6.1", "in_general": "The crystal is relaxed with density functional theory in VASP, a plane-wave PAW code, using AM05, a GGA functional, with spin. DFT starts from a learned potential's guess (PET-MAD or PET-OMat) where that lies near the starting structure, and from the starting structure too where the guess goes far. A few collinear magnetic orders are tried wherever a moment survives, and the relaxation keeps the starting symmetry unless such an order lowers it. All this is at 0 K, for perfectly ordered crystals, without zero-point energy, spin–orbit coupling, a Hubbard U or long-range dispersion forces. VASP gives the energies, forces and stresses, and our own optimiser moves the atoms and the cell, with the stress corrected for the finite cutoff."}, "values": {"volume_Å3_per_atom": 23.76, "density_g_per_cm3": 13.49, "formation_energy_eV_per_atom": -0.949, "band_gap_eV": 0.0, "magnetic_order": "none"}, "structure": {"cell": {"a": 6.582}, "sites": [["Lu", "4a", 0, 0, 0], ["Pt", "4c", 0.25, 0.25, 0.25], ["Bi", "4b", 0.5, 0.5, 0.5]], "relaxed_in": "AM05", "starting_structure": "a calculated one from the Materials Project", "before_relaxation": {"space_group": "F-43m", "cell": {"a": 6.612}, "sites": [["Lu", "4a", 0, 0, 0], ["Pt", "4c", 0.25, 0.25, 0.25], ["Bi", "4b", 0.5, 0.5, 0.5]]}}, "notes_on_the_results": {"notes": ["Relaxed LuPtBi: space group F-43m, 3 atoms in the primitive cell, 23.76 Å³ per atom, 13.49 g/cm³", "Neighbours: Lu has 4 Pt at 2.85 Å and 6 Bi at 3.29 Å. Pt has 4 Lu at 2.85 Å and 4 Bi at 2.85 Å. Bi has 4 Pt at 2.85 Å and 6 Lu at 3.29 Å.", "Formation energy: −0.949 eV per atom, from hcp Lu (space group P6_3/mmc), fcc Pt (space group Fm-3m) and rhombohedral Bi (space group R-3m).", "Magnetism: no moments. No lower state came from starting with parallel spins.", "Band gap (AM05): none, as the valence and conduction bands overlap, by at least 0.16 eV. The density of states at the Fermi level, averaged over about 0.1 eV, is 0.05 per eV per atom."]}, "run_times": {"this_calculation": ["VASP, AM05 single point, 3 runs (3 atoms, light settings): from 17 s (4×4×4 k-mesh, spin-polarised) to 24 s (7×7×7 k-mesh, spin-polarised) on 16 vCPUs, summing to 59 s.", "The learned potential PET-OMat, finite-difference Hessian to precondition DFT's relaxation, 2 runs (3 atoms): 6 to 10 s each on 4 vCPUs (AMD EPYC).", "VASP, AM05 relaxation, 2 runs (3 atoms, 3 steps): 66 s (7×7×7 k-mesh) and 95 s (12×12×12 k-mesh) on 16 vCPUs.", "VASP, AM05 single point with band energies (3 atoms, 9×9×9 k-mesh, bands at 271 k-points): 68 s on 16 vCPUs (AMD EPYC).", "Together these used 78 vCPU-minutes."]}}